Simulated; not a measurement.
{"formula": "Ba3Zn4Si4", "space_group": "Immm", "property": "optical response and colour of a metal", "method": {"name": "r²SCAN", "program": "dft", "known_error": "In our tests on 21 metals, its reflectance near 633 nm missed the measured one by 4 percentage points in the median, but by 19 to 28 in copper, TiN and AuAl₂, and in an earlier test by 38 in VN."}, "notes": ["The spectrum is that of independent particles, without local fields or spin–orbit coupling. The free electrons' damping isn't calculated, but taken as 0.1 eV. The transitions between bands are smeared by 0.1 eV, and their lifetimes, which would smooth peaks and dips, are left out.", "A reflectance is a flat surface's at normal incidence, and the colour is that of its mirror reflection in daylight. They and ε are means over polarisations. The film is free-standing and has that mean ε, and the sunlight is AM1.5G. The sphere is far smaller than the wavelength, and a value for a range is a mean over photon energy.", "The lowest plasmon is taken as the first energy at which ε₁ rises through zero with an ε₂ under 2, or under 5 if that zero is sharp. The strongest peak of energy loss can lie far higher. Over 8 eV ε₁ often grazes zero, so the plasmon can be many eV wide, and another zero could have counted. Its energy hasn't been tested against measurement."], "values": {"unscreened_plasma_energy_of_free_electrons_eV": 2.35, "least_unscreened_plasma_energy_over_polarisations_eV": 1.21, "polarisation_of_plasmon_and_onset": "along a", "lowest_plasmon_eV": 11.43, "interband_onset_eV": null, "reflectance_percent": {"450 nm": 48, "550 nm": 48, "633 nm": 46, "650 nm": 45}, "permittivity_at_633_nm": {"ε1": 13, "ε2": 17}, "interband_ε2": {"0.5 eV": 19, "0.75 eV": 16, "1 eV": 16, "1.25 eV": 11, "1.5 eV": 15, "2 eV": 18, "3 eV": 14, "5 eV": 6.8}, "colour_CIELAB": {"L*": 75, "a*": -1, "b*": 0, "C*": 1}, "sunlight_absorbed_by_an_opaque_piece_percent": 54, "daylight_through_a_10_nm_film_percent": 24, "width_of_hyperbolic_range_eV": 0.0, "absorption_of_a_small_sphere_in_water_um2_per_um3": {"400 to 700 nm": 13, "700 to 1350 nm": 5.5}, "mean_interband_ε2_from_800_to_2500_nm": 15}, "structure": {"cell": {"a": 4.372, "b": 4.797, "c": 25.016}, "sites": [["Ba", "2a", 0, 0, 0], ["Ba", "4j", 0.5, 0, 0.152], ["Zn", "4i", 0, 0, 0.2527], ["Zn", "4j", 0.5, 0, 0.4035], ["Si", "4i", 0, 0, 0.4509], ["Si", "4j", 0.5, 0, 0.3033]], "relaxed_in": "r²SCAN", "starting_structure": "a calculated one from the Open Quantum Materials Database"}, "ground_state": {"method": "r²SCAN", "program": "dft", "energy_above_hull_meV_per_atom": 28, "magnetic_order": "none"}, "notes_on_the_results": {"notes": ["The free electrons' plasma energy is 2.35 eV (3.0 along a, 2.5 along b and 1.2 along c). The plasmon is given for light polarised along a, where the crystal conducts best. That polarisation's ε₁ first rises through zero at 0.86 eV, but with an ε₂ of 13 that is too damped to count as a plasmon. The lowest zero that is sharp, or has little loss, is the plasmon at 11.43 eV.", "Up to 8 eV, the mean ε₂ of the transitions between bands has a local peak of 19 at 2.2 eV. For light polarised along a, the ε₂ of the transitions between bands is already over 1 at 0.3 eV, the lowest energy that is looked at, so no onset is given. A clear window, in which it stays under 1 just above the plasmon, is looked for only where the plasmon lies under 5 eV.", "At 633 nm, depending on the polarisation, it reflects 48% along a, 41% along b and 49% along c, a contrast of 8 points.", "The absorption of a small sphere of it in water has no strong, clear peak between 0.5 and 5 eV, but rises to 77 μm² per μm³ by 5 eV. The sphere's plasmon needs ε₁ near −3.5 and a small ε₂.", "From 2.66 eV to 4.16 eV, ε₁ is negative for one polarisation and positive for another, and that is the widest of several such stretches. But to count as hyperbolic it has to be larger in size than ε₂ in both, and no such range is 0.05 eV wide. Within that stretch it comes nearest at 3.65 eV, where ε is −0.53 + 13i along a, 2.1 + 12i along b and −2.5 + 13i along c."]}, "run_times": {"this_property": ["r²SCAN single point with independent-particle optics (11 atoms, 240 k-points, 137 bands, k·p interpolation between the k-points): 2.9 min on 4 vCPUs (AMD EPYC)."]}}